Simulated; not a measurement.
{"formula": "NbFeCoZn", "space_group": "F-43m", "property": "magnetocrystalline anisotropy and orbital moments", "method": {"name": "r²SCAN with spin–orbit coupling, in the projected form, by second variation, summed by tetrahedra", "program": "dft", "known_error": "On 20 ferromagnetic metals in our tests, given their measured structures and orders, it had the measured easy direction for 16 and the anisotropy constant within a factor of two for 10, but another order can reverse its sign. r²SCAN has no unique form for spins that can tilt. On 60 random magnets with small cells, in the DFT code but with smearing, older PAW data and coarser k-meshes, the spin–orbit part in its multicollinear form, which we trust less, differed from the projected form's by a median of 21%, and had the other sign for 6. In the projected form, second variation came within 10% of self-consistent runs for 56 of the 58 of those that had both."}, "notes": ["The anisotropy is for 0 K, and includes the dipolar energy. We haven't tested the orbital moments against measurements.", "The remaining notes are on the crystal's structure and ground state.", "r²SCAN puts the magnetic metals Cr, Fe and Co too low in energy beside many of their compounds, so one that has been made can seem unstable, most of all where that element is among its competing phases.", "r²SCAN can give a metal moments that are too large, or that the real one lacks, and can choose the wrong order."], "caution": "The crystal's structure or ground state is in some doubt; see the notes after the results.", "values": {"anisotropy_constant_MJ_per_m3": 0.14, "anisotropy_energy_meV_per_magnetic_atom": 0.023, "easy_axis": "c", "direction_is_clear_of_the_k_point_error": true, "orbital_moments_μB": {"spins along c": {"Fe": 0.055, "Co": 0.064}, "spins along a": {"Fe": 0.044, "Co": 0.059}}}, "structure": {"cell": {"a": 5.96}, "sites": [["Nb", "4a", 0, 0, 0], ["Fe", "4c", 0.25, 0.25, 0.25], ["Co", "4d", 0.75, 0.75, 0.75], ["Zn", "4b", 0.5, 0.5, 0.5]], "relaxed_in": "r²SCAN", "starting_structure": "a calculated one from the Open Quantum Materials Database"}, "ground_state": {"method": "r²SCAN", "program": "dft", "energy_above_hull_meV_per_atom": 144, "magnetic_order": "antiferromagnetic"}, "notes_on_the_results": {"notes": ["In the calculated order, spins are opposed in 1/3 of the Co–Fe pairs at 2.98 Å and in 2/3 of the Co–Co pairs at 4.21 Å. The real crystal's pattern can be another.", "Spin–orbit coupling is added to the collinear state by second variation. In r²SCAN the spin moments within atomic spheres are Fe ±2.19, Co ±1.49 μB. The magnetic atoms are taken to be those of Fe and Co.", "The easy axis is c. Spins at right angles to it, along a, cost 0.0235 meV per magnetic atom more, so K = 0.142 MJ/m³, to within about 0.024 from the k-points and how they are summed. The order has less symmetry than the crystal, and this is for the domain whose spins are reversed by the shortest step along [011] and kept by that along [110].", "In meV per magnetic atom, the energy along a less that along c is made of +0.064 from spin–orbit coupling in second variation with smearing, −0.005 from removing the smearing and −0.036 from the dipolar fields between the atoms (without a sample's shape). Half the change in each element's spin–orbit energy is Nb +0.053, Fe +0.033, Co −0.016, Zn −0.004. That splits what two elements cause together equally between them, and would add up to the first part if second order were exact.", "Orbital moments are means over a site's atoms, projected on orthogonalised (Löwdin) atomic orbitals, in second variation, and positive where parallel to the atom's spin.", "The dipolar part is summed over the spin density of the run without spin–orbit coupling. It leaves out each atom's field on itself, taking an atom to be all the points that lie nearest to it. With touching spheres as the atoms, it would be −0.034 meV per magnetic atom, in place of −0.036.", "In its projected form, r²SCAN sees the spin density only along the direction that is being tested, so a tilt of the spins away from that direction has no exchange field.", "The finest k-mesh has 1,728 points. The directions' energies are summed on it by tetrahedra, which have no smearing but converge more slowly with the k-mesh. The density, the spin and orbital moments and the elements' shares have a Gaussian smearing of 0.1 eV. The PAW data and the cutoff, of 561 eV, are the defaults of the DFT code.", "The remaining notes are on the crystal's structure and ground state.", "In its magnetic order, a distortion strains the crystal by up to 2.0%, which is averaged out in the structure that is given."]}, "run_times": {"this_property": ["r²SCAN single point (16 atoms, 6×6×6 k-mesh, spin-polarised): 2.0 min on 4 vCPUs (Intel Xeon).", "NumPy and SciPy, dipolar sum over the spin density: 17 s on 4 vCPUs (Intel Xeon).", "r²SCAN single point with force-theorem magnetic anisotropy, continued from the converged state (16 atoms, 6×6×6 k-mesh, 12×12×12 k-mesh for the non-self-consistent bands, spin-polarised): 27 min on 4 vCPUs (Intel Xeon).", "Together these used 2.0 vCPU-hours."]}}